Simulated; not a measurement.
{"formula": "TaCo2Ni", "space_group": "R-3m", "property": "magnetic ground state among collinear orders", "method": {"name": "r²SCAN", "program": "dft", "known_error": "On metals of V to Ni other than oxides and halides in our tests, it told rightly whether a magnet has a net moment or is an antiferromagnet in 82 of 96, made strong magnets' net moments 14% too large on average, and gave moments to 13 of 22 that have no magnetic order. Its competing phases and elements may have used any of our builds. Put on one zero, their energies agreed within 0.13 meV per atom in nine of ten, but about one magnetic run in fifty ended in another state."}, "notes": ["The moments are spins alone, and a site's is that within a sphere whose radius is about 0.4 of its atom's shortest bond.", "A label such as Ta1 counts that element's sites, in the structure's order.", "The values with spin–orbit coupling rest on a further run, with no atom moved and the spins started along c. All the others leave it out.", "Moments that are too large can reverse the polarisation's sign, as they do in iron.", "r²SCAN puts the magnetic metals Cr, Fe and Co too low in energy beside many of their compounds, so one that has been made can seem unstable, most of all where that element is among its competing phases.", "In our tests r²SCAN made most magnetic metals' net moments too large, a few by over half. A weak moment can be several times too large, and even a large one may not be real."], "caution": "Some of these results are doubtful; see the notes after them.", "structure": {"cell": {"a": 5.135, "c": 18.66}, "sites": [["Ta", "3a", 0, 0, 0], ["Ta", "6c", 0, 0, 0.2161], ["Co", "18h", 0.1574, 0.8426, 0.5565], ["Ni", "9e", 0.5, 0, 0]], "relaxed_in": "r²SCAN", "starting_structure": "a guess, made by putting other elements into another crystal's structure, and relaxing or resizing it with learned potentials"}, "values": {"magnetic_order": "ferromagnetic", "kind_of_order_is_decided_in_this_method": false, "net_moment_μB_per_formula_unit": 0.96, "magnetisation_T": 0.24, "site_moments_μB": {"Ta1": -0.19, "Ta2": -0.2, "Co": 0.7, "Ni": 0.04}, "spin_polarisation_at_fermi_level_percent": -68, "with_spin_orbit": {"sizes_of_spin_moments_μB": {"Ta": 0.19, "Co": 0.71}, "net_spin_moment_μB_per_formula_unit": 0.97}, "without_it_on_the_same_k_points": {"sizes_of_spin_moments_μB": {"Ta": 0.2, "Co": 0.7}, "net_spin_moment_μB_per_formula_unit": 0.96}, "list_of_orders": [{"order": "parallel spins", "energy_meV_per_magnetic_atom": 0}, {"order": "spins opposed in none of the Co–Co pairs at 2.43 Å, none at 2.71 Å and all at 4.40 Å", "energy_meV_per_magnetic_atom": 1.2}, {"order": "spins opposed in none of the Co–Co pairs at 2.43 Å, 2/3 at 2.71 Å and 1/3 at 4.40 Å", "energy_meV_per_magnetic_atom": 9.3}, {"order": "spins opposed in none of the Co–Co pairs at 2.43 Å, 2/3 at 2.71 Å and 2/3 at 4.40 Å", "energy_meV_per_magnetic_atom": 13.6}]}, "ground_state": {"method": "r²SCAN", "program": "dft", "energy_above_hull_meV_per_atom": 8}, "notes_on_the_results": {"notes": ["By their coarse meshes of k-points, the list's energies can be several meV off.", "The polarisation is averaged over about 0.1 eV, and is negative since it favours the minority spin.", "The crystal lies 8 meV per atom above another structure of this formula, one from our own calculations in space group Cmcm.", "The magnetic order is undecided, since the lowest states are too close to rank with confidence. One of them has opposed spins and no net moment, and the values are for another.", "This is the lowest state found from 15 collinear starts. The list's distances and energies, per Co, are from rougher runs with fewer k-points, on the structure relaxed from parallel spins. With the two compared states relaxed and with the full k-points, the best other state lies 1.5 meV per Co higher. The list leaves out further states, from +25 up."]}}